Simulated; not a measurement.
{"material": "amorphous Sn₅₅In₃₅Ga₁₀ oxide", "family": "amorphous oxide semiconductors", "design": {"base": "Sn", "second": "In", "second_percent": 35, "third": "Ga", "third_percent": 10, "fourth": null, "fourth_percent": 0}, "nominal_atomic_percent": {"Ga": 3.6, "In": 12.61, "O": 63.96, "Sn": 19.82}, "method": "The learned potential PET-MAD-S 1.6 cooled 6 melts of about 99 atoms (starting temperature 3400 to 3600 K) at 75 to 230 K/ps, with its pressure corrected to DFT's, to 45% of their starting temperature, and then to 300 K in a few ps. r²SCAN+rVV10 then relaxed each glass's atoms and volume at 0 K. Springs kept the hot anions from pairing. So fast a quench leaves more disorder than a real glass has, and the composition may really crystallise or unmix. VASP then calculated the cells in r²SCAN+rVV10 at one k-point, without spin. A cell counts as relaxed if no force is over 0.15 eV/Å. A learned potential proposes how the ions follow a strain or a field, and directions in which it slides are pinned. That can leave one cell's modulus a fifth too high. The moduli are Voigt's averages, an upper bound. Neighbours are counted within 1.32 times the cation's usual distance to its three nearest anions, and their means are over the cations. The mean bond length averages each kind of bond's median. The formation energy is from the elements' crystals and molecules, whose runs had their own cutoff and k-meshes, with no correction. The electrons' responses are plain r²SCAN's. ε∞ is from our DFT code, by perturbation theory on a 3×3×3 mesh, with the cells as VASP had relaxed them. The ions' part of κ is VASP's, with Born charges from a finite field at one k-point. The spectrum is VASP's, of independent electrons on a 3×3×3 mesh, with the empty bands raised by HSE06's shift. Tauc's line is fitted where α is 30,000 to 200,000 per cm, and no gap is given where it ends well below the cells' lowest transitions. The index is at 633 nm, from our DFT code's ε∞, with that spectrum's dispersion.", "check_against_measurements": {"summary": "Against measurements on dense films and bulk glasses of oxides and oxynitrides, this method's mean error, and its root-mean-square error in a change, were: density 1% low and 5% (45 cases); Young's modulus 18% low and 21% (29 cases); index 1% high and 3% (34 cases); dielectric constant κ 3% low and 37% (76 cases); Tauc gap 13% low and 23% (31 cases, and 1 with no value). Over amorphous materials of all sorts, they were 1% high and 2% for 50 bond lengths, and 1% high and 13% for 53 coordination numbers. No formation energy or thermal conductivity was compared. Those cases had ε∞ from VASP's finite field at one k-point, so the index and κ with our DFT code's ε∞ haven't been compared with measurements.", "properties": {"density": {"bar": "met", "least_change_taken_as_resolved": "12%"}, "Young's modulus": {"bar": "missed, with an error in a change of 21% (23% among films), against a bar of 11% and 64% for predicting no change", "least_change_taken_as_resolved": "26%"}, "refractive index": {"bar": "missed, with an error in a change of 4.1% among films, against a bar of 3.5% and 19% for predicting no change", "least_change_taken_as_resolved": "7%"}, "dielectric constant κ": {"bar": "missed, with an error in a change of 37% (45% among films), against a bar of 15% and 90% for predicting no change", "least_change_taken_as_resolved": "57%"}, "mean bond length": {"bar": "missed, with an error in a change of 2.7% among films, against a bar of 2% and 22% for predicting no change", "least_change_taken_as_resolved": "4%"}, "mean coordination number": {"bar": "missed, with an error in a change of 13% (15% among films), against a bar of 10% and 69% for predicting no change", "least_change_taken_as_resolved": "17%"}}}, "density_g_per_cm3": {"mean": 6.534, "standard_error": 0.037, "cells": 6}, "youngs_modulus_gpa": {"mean": 116.526, "standard_error": 5.086, "cells": 6}, "refractive_index": {"mean": 2.13, "standard_error": 0.012, "cells": 4}, "static_dielectric_constant": {"mean": 14.97, "standard_error": 0.142, "cells": 4}, "mean_coordination": {"mean": 5.71, "standard_error": 0.038, "cells": 6}, "mean_bond_length_angstrom": {"mean": 2.084, "standard_error": 0.003, "cells": 6}, "formation_energy_ev_per_atom": {"mean": -1.784, "standard_error": 0.004, "cells": 6}, "reuss_lower_bound_on_youngs_modulus_gpa": 91.968, "neighbours": {"Ga": {"O": {"number": 4.762, "median_distance_angstrom": 1.9}}, "In": {"O": {"number": 5.853, "median_distance_angstrom": 2.163}}, "O": {"Ga": {"number": 0.263, "median_distance_angstrom": 1.9}, "In": {"number": 1.155, "median_distance_angstrom": 2.163}, "Sn": {"number": 1.797, "median_distance_angstrom": 2.06}}, "Sn": {"O": {"number": 5.788, "median_distance_angstrom": 2.06}}}, "notes_on_the_results": {"remarks": ["1 of the 6 melts showed Bragg peaks at first, and ended amorphous only when cooled again, faster.", "HSE06's highest filled and lowest empty levels at Γ, which may be a defect's, lie 2.39, 2.54, 2.04, 1.78 eV apart in the cells. It puts the six levels on each side of the gap 1.10 eV further apart, on average, than r²SCAN does.", "No Tauc gap is given, since the fitted line ends below the cells' lowest transitions.", "The cells' own indices are 2.125, 2.107, 2.124, 2.162, and those cells' mean density is 6.538 g/cm³."]}, "run_times": ["r²SCAN response to a field in our DFT code, 4 runs (97 to 100 atoms): 28 to 35 s each on one H100."]}